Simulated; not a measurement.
{"formula": "YbGa4", "space_group": "C2/m", "property": "optical response and colour of a metal", "method": {"name": "r²SCAN", "program": "dft", "known_error": "In our tests on 21 metals, its reflectance near 633 nm missed the measured one by 4 percentage points in the median, but by 19 to 28 in copper, TiN and AuAl₂, and in an earlier test by 38 in VN."}, "notes": ["The spectrum is that of independent particles, without local fields or spin–orbit coupling. The free electrons' damping isn't calculated, but taken as 0.1 eV. The transitions between bands are smeared by 0.1 eV, and their lifetimes, which would smooth peaks and dips, are left out.", "A reflectance is a flat surface's at normal incidence, and the colour is that of its mirror reflection in daylight. They and ε are means over polarisations. The film is free-standing and has that mean ε, and the sunlight is AM1.5G. The sphere is far smaller than the wavelength, and a value for a range is a mean over photon energy. The dip is the lowest clear local minimum from 390 to 750 nm, and its place is only rough.", "Correlation, which makes the electrons of a narrow f band heavier, is left out, so the real plasma energies are probably lower. r²SCAN misplaces the f levels of Yb, so the transitions from or to them are unreliable.", "The lowest plasmon is taken as the first energy at which ε₁ rises through zero with an ε₂ under 2, or under 5 if that zero is sharp. The strongest peak of energy loss can lie far higher. Over 8 eV ε₁ often grazes zero, so the plasmon can be many eV wide, and another zero could have counted. Its energy hasn't been tested against measurement.", "The remaining notes are on the crystal's structure and ground state.", "r²SCAN binds trivalent Yb too weakly, by about 0.6 eV for each Yb atom beyond its usual error, and divalent YbCl₂ by 0.4, in our tests against measurement. It also puts Yb's filled 4f levels too high, which narrows the gap of a compound of divalent Yb or closes it."], "values": {"unscreened_plasma_energy_of_free_electrons_eV": 3.52, "least_unscreened_plasma_energy_over_polarisations_eV": 2.38, "polarisation_of_plasmon_and_onset": "in the direction in which the crystal conducts best", "lowest_plasmon_eV": 13.64, "interband_onset_eV": null, "reflectance_percent": {"450 nm": 61, "550 nm": 59, "633 nm": 58, "650 nm": 58}, "permittivity_at_633_nm": {"ε1": 3.5, "ε2": 28}, "dip_in_reflectance": {"wavelength_nm": 650, "reflectance_percent": 58}, "interband_ε2": {"0.5 eV": 88, "0.75 eV": 66, "1 eV": 53, "1.25 eV": 41, "1.5 eV": 29, "2 eV": 28, "3 eV": 27, "5 eV": 5.8}, "colour_CIELAB": {"L*": 81, "a*": 0, "b*": -2, "C*": 2}, "sunlight_absorbed_by_an_opaque_piece_percent": 36, "daylight_through_a_10_nm_film_percent": 15, "width_of_hyperbolic_range_eV": 0.0, "absorption_of_a_small_sphere_in_water_um2_per_um3": {"400 to 700 nm": 9.2, "700 to 1350 nm": 3.7}, "mean_interband_ε2_from_800_to_2500_nm": 53}, "structure": {"cell": {"a": 6.074, "b": 6.045, "c": 6.025, "beta": 119.03}, "sites": [["Yb", "2a", 0, 0, 0], ["Ga", "4h", 0, 0.2313, 0.5], ["Ga", "4i", 0.4056, 0, 0.7702]], "relaxed_in": "r²SCAN", "starting_structure": "a measured one from the Crystallography Open Database"}, "ground_state": {"method": "r²SCAN", "program": "dft", "energy_above_hull_meV_per_atom": 0, "magnetic_order": "none"}, "notes_on_the_results": {"notes": ["The free electrons' plasma energy is 3.52 eV (4.0 along a, 4.0 along b and 2.4 perpendicular to the ab plane). The plasmon is given for light polarised in the direction in which the crystal conducts best. That polarisation's ε₁ first rises through zero at 2.00 eV, but with an ε₂ of 26 that is too damped to count as a plasmon. The lowest zero that is sharp, or has little loss, is the plasmon at 13.64 eV.", "For light polarised in the direction in which the crystal conducts best, the ε₂ of the transitions between bands is already over 1 at 0.3 eV, the lowest energy that is looked at, so no onset is given. A clear window, in which it stays under 1 just above the plasmon, is looked for only where the plasmon lies under 5 eV.", "At 633 nm, by axis, ε is −0.27 + 26i at 5° from a, −0.13 + 24i along b and 11 + 35i nearly perpendicular to the ab plane.", "The absorption of a small sphere of it in water has no strong, clear peak between 0.5 and 5 eV, but rises to 60 μm² per μm³ by 5 eV. The sphere's plasmon needs ε₁ near −3.5 and a small ε₂.", "From 0.3 eV, the lowest energy that is looked at, to 2.01 eV, ε₁ is negative for one polarisation and positive for another, and that is the widest of several such stretches. But to count as hyperbolic it has to be larger in size than ε₂ in both, and no such range is 0.05 eV wide. Within that stretch it comes nearest at 1.40 eV, where ε is −16 + 34i along b and 13 + 28i nearly perpendicular to the ab plane.", "The remaining notes are on the crystal's structure and ground state.", "Spin–orbit coupling takes the ground state's density of states at the Fermi level from 0.24 to 0.37 per eV per atom."]}, "run_times": {"this_property": ["r²SCAN single point with independent-particle optics (5 atoms, 600 k-points, 34 empty bands): 28 min on 4 vCPUs (AMD EPYC)."]}}